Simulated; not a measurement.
{"molecule": "IrHCl3", "what": "How trichlorohydridoiridium ionises, takes up an electron and breaks into ions, in the gas", "formula": "HCl3Ir", "about": "Each species is calculated as one molecule in vacuum, in its lowest form found. Molecules are chosen to fill series, and some have never been made.", "series": ["The ions of MHCl3, in the gas", "The ions of IrCl3X, in the gas", "The ions of IrH₄₋ₙClₙ, in the gas", "The ions of IrHClₙ, in the gas", "Ions by the loss of H from MHCl3, in the gas", "Ions by the loss of X from IrCl3X, in the gas", "Ions by the loss of H from IrHClₙ, in the gas", "Ions by the loss of Cl from MHCl3, in the gas", "Ions by the loss of Cl from IrCl3X, in the gas", "Ions by the loss of Cl from IrH₄₋ₙClₙ, in the gas", "Ions by the loss of Cl from IrHClₙ, in the gas"], "method": {"program": "PySCF 2.15.1, with density fitting. Our own code converges most of its orbitals, by direct minimisation, moves the atoms, and does some of its sums in a faster order.", "structures": "Relaxed in ωB97X-D3(BJ) and def2-TZVP (def2-SVP on C and H past 12 atoms), with core potentials beyond Kr, and with diffuse s and p functions for an anion. Differences of its forces gave the harmonic vibrations. Hirshfeld's charges and spins rest on spherical, spin-restricted Hartree–Fock atoms in their ground configurations, with fractional fillings.", "search": "A neutral's shapes, conformers and spins were searched with the learned potential OrbMol-v2, and then with DFT. Each ion was relaxed in its likely spins, first in def2-SVP, from the neutral's structure, from forms that the potential proposed and, with up to 8 atoms, from stretched and bent ones. It's the lowest form that any start reached, even if its bonds changed. Other isomers weren't searched for, and may lie lower.", "energies": "Differences of single points on those structures, with all electrons and scalar relativity (X2C), in x2c-TZVPPall with diffuse s, p and d functions (on H, x2c-TZVPall with a diffuse s). Each electronic state is the lowest found in ωB97X-D3(BJ), and the other methods start from it. Open shells are unrestricted, and so is a singlet where that was found to lower it. The main method is ωB97M-V, whose VV10 term is added after convergence, and B2GP-PLYP is a double hybrid. Each species has the spin that is lowest in ωB97M-V, unless all three other functionals put another lower. PBE0, and r²SCAN more so, tend to spread a hole or an extra electron too widely, which makes such ions too stable. An anion counts only if it holds its electron, in ωB97M-V and at its own structure, since the energy of one that doesn't depends on the basis.", "CCSD(T)": "On BHandHLYP's determinant of the same state, in x2c-QZVPPall with diffuse s to f functions (on H, x2c-TZVPPall with diffuse s and p). The empty orbitals are cut to the natural ones with fillings over about 10⁻⁴, and MP2 adds the rest. The valence is correlated, with the outer core of groups 1 to 12 and the filled d shell of groups 13 and 14. It isn't extrapolated to a complete basis.", "shared_terms": "Every method's value includes the same spin–orbit shift, from two-component X2C with Boettger's screening, in a split-valence basis, with 30% exact and 70% non-collinear Slater exchange, whose spin part is scaled where a transition metal's spin would otherwise change. In tests that scaling itself lowered a state by up to 0.14 eV (2% of an ionisation energy), and which states had it isn't recorded. The shift can also miss much of a degenerate level's lowering, which matters most in small radicals of heavy metals. Adiabatic values and thresholds are for 0 K, with the same unscaled zero-point energies. Vertical ones have none. An affinity is positive where the anion lies below the neutral.", "neutrals_whose_search_was_refined_in_PBE0-D3(BJ)_in_dft": ["IrCl3", "IrHCl2"]}, "checks_against_measurements": ["On 24 measured vertical ionisation energies of transition metals' compounds (d⁰ and d¹⁰ halides and oxides, metallocenes and two carbonyls), ωB97M-V is off by a mean of 0.22 eV (2.3%), which passes the limit of 5% that was set beforehand, as do its trends. It had no case like this one, so this counts as unchecked.", "On 23 measured adiabatic ionisation energies of transition metals' compounds (small oxides, carbonyls, Cp compounds and three monofluorides), ωB97M-V is off by a mean of 0.22 eV (2.9%), which passes the limit of 5% that was set beforehand, as do its trends. It had no case like this one, so this counts as unchecked.", "On 36 measured adiabatic electron affinities of transition metals' compounds (mostly oxides and carbonyls, with only two halides), ωB97M-V is off by a mean of 0.20 eV (9.8%), which passes the limit of 12% that was set beforehand, as do its trends. It had no case like this one, so this counts as unchecked.", "On 14 measured vertical detachment energies (two thirds of them of metal halides' closed-shell anions), ωB97M-V is off by a mean of 0.13 eV (2.7%), but that is too few to judge. It gave no value for 1 more. Its mean signed error is -2.0%, and its largest is 0.22 eV. Its differences between related molecules are 17% off, and 5 of the 5 that are clearly not zero have the right sign. The other methods' mean errors are PBE0-D3(BJ) 11.1% on 14, r²SCAN-D4 15.0% on 14, B2GP-PLYP-D3(BJ) 5.4% on 14, CCSD(T) 1.2% on 14.", "On 16 measured thresholds of dissociative ionisation (of halomethanes, three hydrides and three carbonyls), ωB97M-V is off by a mean of 0.25 eV (2.1%), which passes the limit of 3% that was set beforehand, as do its trends. It had no case like this one, so this counts as unchecked.", "Vertical affinities and the other thresholds have no check of their own."], "check_of_the_search": "120 of these molecules, of up to 25 atoms, were drawn at random and calculated again from other starts, with twice the search. Of 63 main-group ones, 59 kept their ionisation energies and adiabatic affinity within 0.05 eV (about 0.5% of an ionisation energy), and in 1 a value changed by over 0.2 eV or only one search found the ion. Of 57 with a transition metal, 54 kept their ionisation energies and adiabatic affinity within 0.05 eV (about 0.5% of an ionisation energy), and in none a value changed by over 0.2 eV or only one search found the ion.", "check_in_a_second_code": "Psi4 1.11 repeated ωB97M-V's single points for 56 small molecules drawn at random, from its own first guess and with no search for the electronic state. Of 99 adiabatic ionisation energies and affinities, 88 agree within 0.02 eV (about 0.2% of an ionisation energy, or 1% of an affinity), and 9 differ by over 0.1 eV. In 8 of those Psi4's total energies are the higher, as they would be if it stopped in a higher state. The median difference is 0.3 meV. ", "doubts": ["Some of these results are doubtful; see the notes after them."], "ionisation": {"vertical_ionisation_energy": {"eV": {"ωB97M-V": 9.66, "PBE0-D3(BJ)": 9.43, "r²SCAN-D4": 9.17, "B2GP-PLYP-D3(BJ)": 9.32, "CCSD(T)": 9.45}, "agreement": "They agree on its sign, and span 0.49 eV (5% of ωB97M-V's).", "of_which_eV": {"spin–orbit": -0.13}}, "adiabatic_ionisation_energy": {"eV": {"ωB97M-V": 9.27, "PBE0-D3(BJ)": 9.1, "r²SCAN-D4": 8.95, "B2GP-PLYP-D3(BJ)": 8.98, "CCSD(T)": 9.12}, "agreement": "They agree on its sign, and span 0.32 eV (3% of ωB97M-V's).", "of_which_eV": {"zero-point": 0.03, "spin–orbit": 0.02}}, "the_ion's_relaxation_from_the_neutral's_structure_in_ωB97M-V_eV": -0.55, "the_orbital_that_is_emptied_in_ωB97M-V": {"percent_on": {"Ir 5d": 49, "Cl 3p": 49}, "rms_radius_Å": 1.9, "note": "One of the two states is a broken-symmetry singlet, which can make this orbital too local.", "without_that_electron_it_is_a": "singlet"}}, "attachment": {"vertical_electron_affinity": {"eV": {"ωB97M-V": 3.2, "PBE0-D3(BJ)": 3.01, "r²SCAN-D4": 2.81, "B2GP-PLYP-D3(BJ)": 3.06, "CCSD(T)": 3.16}, "agreement": "They agree on its sign, and span 0.39 eV (12% of ωB97M-V's).", "of_which_eV": {"spin–orbit": 0.05}}, "adiabatic_electron_affinity": {"eV": {"ωB97M-V": 3.59, "PBE0-D3(BJ)": 3.32, "r²SCAN-D4": 3.14, "B2GP-PLYP-D3(BJ)": 3.41, "CCSD(T)": 3.53}, "agreement": "They agree on its sign, and span 0.45 eV (13% of ωB97M-V's).", "of_which_eV": {"zero-point": 0.02, "spin–orbit": 0.02}}, "anion's_vertical_detachment_energy": {"eV": {"ωB97M-V": 3.81, "PBE0-D3(BJ)": 3.57, "r²SCAN-D4": 3.35, "B2GP-PLYP-D3(BJ)": 3.65, "CCSD(T)": 3.74}, "agreement": "They agree on its sign, and span 0.46 eV (12% of ωB97M-V's).", "of_which_eV": {"spin–orbit": -0.08}}, "the_ion's_relaxation_from_the_neutral's_structure_in_ωB97M-V_eV": -0.4, "the_extra_electron's_orbital_in_the_relaxed_anion_in_ωB97M-V": {"percent_on": {"Ir 5d": 66, "Cl 3p": 33}, "rms_radius_Å": 1.8, "without_that_electron_it_is_a": "doublet"}}, "breaking": {"a_threshold_is": "The least energy that an electron has to bring, for two parts at rest in their lowest forms. An ion can appear later than that, since no barrier or rate of breaking is calculated, and attachment happens only at the molecule's resonances, which aren't calculated either. A negative threshold means that the step gives out energy. To break a bond into neutrals or an ion pair, an electron usually has to excite the molecule first, which can take several eV more than the energy given. Only the breaks that are listed were calculated, and another, such as one within a ligand or the loss of H2 or HX, may need less.", "breaks": [{"parts": [{"species": "IrCl3", "name": "iridium trichloride", "spins": {"IrCl3": "triplet", "IrCl3⁺": "doublet", "IrCl3⁻": "doublet"}, "in_ωB97M-V_eV": {"adiabatic ionisation energy": 9.59, "adiabatic electron affinity": 3.55}}, {"species": "H", "name": "hydrogen atom", "spins": {"H": "doublet", "H⁺": "singlet", "H⁻": "singlet"}, "in_ωB97M-V_eV": {"adiabatic ionisation energy": 13.45, "adiabatic electron affinity": 0.76}}], "thresholds": [{"bond dissociation energy at 0 K": "IrHCl3 → IrCl3 + H", "eV": {"ωB97M-V": 2.61, "PBE0-D3(BJ)": 2.59, "r²SCAN-D4": 2.67, "B2GP-PLYP-D3(BJ)": 2.64, "CCSD(T)": 2.65}, "agreement": "They agree on its sign, and span 0.08 eV (3% of ωB97M-V's).", "of_which_eV": {"zero-point": -0.22, "spin–orbit": -0.16}}, {"dissociative ionisation": "e⁻ + IrHCl3 → IrCl3⁺ + H + 2 e⁻", "eV": {"ωB97M-V": 12.19, "PBE0-D3(BJ)": 11.97, "r²SCAN-D4": 11.86, "B2GP-PLYP-D3(BJ)": 11.9, "CCSD(T)": 12.08}, "agreement": "They agree on its sign, and span 0.33 eV (3% of ωB97M-V's).", "of_which_eV": {"zero-point": -0.22, "spin–orbit": -0.19}, "dissociation_energy_of_IrHCl3⁺_into_these_in_ωB97M-V_eV": 2.92}, {"dissociative ionisation": "e⁻ + IrHCl3 → IrCl3 + H⁺ + 2 e⁻", "eV": {"ωB97M-V": 16.06, "PBE0-D3(BJ)": 16.23, "r²SCAN-D4": 16.27, "B2GP-PLYP-D3(BJ)": 16.22, "CCSD(T)": 16.25}, "agreement": "They agree on its sign, and span 0.21 eV (1% of ωB97M-V's).", "of_which_eV": {"zero-point": -0.22, "spin–orbit": -0.16}, "dissociation_energy_of_IrHCl3⁺_into_these_in_ωB97M-V_eV": 6.79}, {"dissociative attachment": "e⁻ + IrHCl3 → IrCl3⁻ + H", "eV": {"ωB97M-V": -0.95, "PBE0-D3(BJ)": -0.68, "r²SCAN-D4": -0.44, "B2GP-PLYP-D3(BJ)": -0.72, "CCSD(T)": -0.81}, "agreement": "They agree on its sign, and span 0.51 eV (54% of ωB97M-V's).", "of_which_eV": {"zero-point": -0.24, "spin–orbit": -0.2}, "dissociation_energy_of_IrHCl3⁻_into_these_in_ωB97M-V_eV": 2.64}, {"dissociative attachment": "e⁻ + IrHCl3 → IrCl3 + H⁻", "eV": {"ωB97M-V": 1.85, "PBE0-D3(BJ)": 2.01, "r²SCAN-D4": 1.99, "B2GP-PLYP-D3(BJ)": 2.13, "CCSD(T)": 1.93}, "agreement": "They agree on its sign, and span 0.28 eV (15% of ωB97M-V's).", "of_which_eV": {"zero-point": -0.22, "spin–orbit": -0.16}, "dissociation_energy_of_IrHCl3⁻_into_these_in_ωB97M-V_eV": 5.43}, {"ion pair": "e⁻ + IrHCl3 → IrCl3⁺ + H⁻ + e⁻", "eV": {"ωB97M-V": 11.43, "PBE0-D3(BJ)": 11.39, "r²SCAN-D4": 11.18, "B2GP-PLYP-D3(BJ)": 11.39, "CCSD(T)": 11.36}, "agreement": "They agree on its sign, and span 0.25 eV (2% of ωB97M-V's).", "of_which_eV": {"zero-point": -0.22, "spin–orbit": -0.19}}]}, {"parts": [{"species": "IrHCl2", "name": "dichlorohydridoiridium", "spins": {"IrHCl2": "triplet", "IrHCl2⁺": "quartet", "IrHCl2⁻": "doublet"}, "in_ωB97M-V_eV": {"adiabatic ionisation energy": 9.76, "adiabatic electron affinity": 3.0}}, {"species": "Cl", "name": "chlorine atom", "spins": {"Cl": "doublet", "Cl⁺": "triplet", "Cl⁻": "singlet"}, "in_ωB97M-V_eV": {"adiabatic ionisation energy": 12.99, "adiabatic electron affinity": 3.59}}], "thresholds": [{"bond dissociation energy at 0 K": "IrHCl3 → IrHCl2 + Cl", "eV": {"ωB97M-V": 2.34, "PBE0-D3(BJ)": 2.46, "r²SCAN-D4": 2.56, "B2GP-PLYP-D3(BJ)": 2.45, "CCSD(T)": 2.3}, "agreement": "They agree on its sign, and span 0.26 eV (11% of ωB97M-V's).", "of_which_eV": {"zero-point": -0.07, "spin–orbit": -0.12}}, {"dissociative ionisation": "e⁻ + IrHCl3 → IrHCl2⁺ + Cl + 2 e⁻", "eV": {"ωB97M-V": 12.1, "PBE0-D3(BJ)": 12.0, "r²SCAN-D4": 12.01, "B2GP-PLYP-D3(BJ)": 12.06, "CCSD(T)": 12.03}, "agreement": "They agree on its sign, and span 0.10 eV (1% of ωB97M-V's).", "of_which_eV": {"zero-point": -0.06, "spin–orbit": -0.06}, "dissociation_energy_of_IrHCl3⁺_into_these_in_ωB97M-V_eV": 2.82}, {"dissociative ionisation": "e⁻ + IrHCl3 → IrHCl2 + Cl⁺ + 2 e⁻", "eV": {"ωB97M-V": 15.32, "PBE0-D3(BJ)": 15.43, "r²SCAN-D4": 15.59, "B2GP-PLYP-D3(BJ)": 15.33, "CCSD(T)": 15.2}, "agreement": "They agree on its sign, and span 0.39 eV (3% of ωB97M-V's).", "of_which_eV": {"zero-point": -0.07, "spin–orbit": -0.09}, "dissociation_energy_of_IrHCl3⁺_into_these_in_ωB97M-V_eV": 6.05}, {"dissociative attachment": "e⁻ + IrHCl3 → IrHCl2⁻ + Cl", "eV": {"ωB97M-V": -0.67, "PBE0-D3(BJ)": -0.36, "r²SCAN-D4": -0.14, "B2GP-PLYP-D3(BJ)": -0.5, "CCSD(T)": -0.67}, "agreement": "They agree on its sign, and span 0.53 eV (79% of ωB97M-V's).", "of_which_eV": {"zero-point": -0.08, "spin–orbit": -0.03}, "dissociation_energy_of_IrHCl3⁻_into_these_in_ωB97M-V_eV": 2.92}, {"dissociative attachment": "e⁻ + IrHCl3 → IrHCl2 + Cl⁻", "eV": {"ωB97M-V": -1.25, "PBE0-D3(BJ)": -1.06, "r²SCAN-D4": -1.01, "B2GP-PLYP-D3(BJ)": -1.06, "CCSD(T)": -1.22}, "agreement": "They agree on its sign, and span 0.24 eV (19% of ωB97M-V's).", "of_which_eV": {"zero-point": -0.07, "spin–orbit": -0.08}, "dissociation_energy_of_IrHCl3⁻_into_these_in_ωB97M-V_eV": 2.34}, {"ion pair": "e⁻ + IrHCl3 → IrHCl2⁺ + Cl⁻ + e⁻", "eV": {"ωB97M-V": 8.51, "PBE0-D3(BJ)": 8.48, "r²SCAN-D4": 8.44, "B2GP-PLYP-D3(BJ)": 8.55, "CCSD(T)": 8.51}, "agreement": "They agree on its sign, and span 0.11 eV (1% of ωB97M-V's).", "of_which_eV": {"zero-point": -0.06, "spin–orbit": -0.02}}]}], "notes": ["In ωB97M-V the lowest dissociative ionisation here is e⁻ + IrHCl3 → IrHCl2⁺ + Cl + 2 e⁻, at 12.10 eV. Another is lower in PBE0-D3(BJ), r²SCAN-D4 and B2GP-PLYP-D3(BJ).", "In ωB97M-V the lowest dissociative attachment here is e⁻ + IrHCl3 → IrHCl2 + Cl⁻, at -1.25 eV. It's the lowest in the other methods too."]}, "structures": [{"species": "IrHCl3", "spin": "doublet", "⟨S²⟩_in_ωB97M-V": 0.75, "spins_relaxed": ["doublet", "quartet", "sextet"], "starts_relaxed": {"by the learned potential": 30, "by DFT": 17}, "in_ωB97X-D3(BJ)": {"parts": [{"part": "Ir", "count": 1, "Hirshfeld_charge_e": 0.33, "Hirshfeld_spin": 0.61}, {"part": "H", "count": 1, "distances_Å": {"Ir–H": 1.516}, "Hirshfeld_charge_e": 0.04, "Hirshfeld_spin": -0.01}, {"part": "Cl", "count": 2, "distances_Å": {"Ir–Cl": 2.222}, "Hirshfeld_charge_e": -0.15, "Hirshfeld_spin": 0.14}, {"part": "Cl", "count": 1, "distances_Å": {"Ir–Cl": 2.174}, "Hirshfeld_charge_e": -0.07, "Hirshfeld_spin": 0.12}], "angles_degrees": {"Cl–Ir–Cl": [106, 147], "Cl–Ir–H": [94]}, "zero_point_energy_eV": 0.321, "harmonic_wavenumbers_cm⁻¹": "49 102 110 403 407 440 533 598 2537", "atoms_Å": "Ir 0.000 0.000 0.000; H 0.734 -0.941 -0.936; Cl 0.932 1.819 -0.872; Cl -0.026 -1.462 1.673; Cl -1.906 -0.237 -1.019"}}, {"species": "IrHCl3⁺", "spin": "singlet", "spins_relaxed": ["singlet", "triplet", "quintet"], "electronic_energies_of_other_low_spins_over_this_one_eV": {"triplet": {"ωB97M-V": 0.34, "PBE0-D3(BJ)": 0.54, "r²SCAN-D4": 0.74, "B2GP-PLYP-D3(BJ)": 0.73}}, "starts_relaxed": {"by the learned potential": 48, "by DFT": 20}, "in_ωB97X-D3(BJ)": {"parts": [{"part": "Ir", "count": 1, "Hirshfeld_charge_e": 0.49}, {"part": "H", "count": 1, "distances_Å": {"Ir–H": 1.519}, "Hirshfeld_charge_e": 0.1}, {"part": "Cl", "count": 3, "distances_Å": {"Ir–Cl": 2.128}, "Hirshfeld_charge_e": 0.14}], "angles_degrees": {"Cl–Ir–Cl": [120], "Cl–Ir–H": [93]}, "zero_point_energy_eV": 0.348, "harmonic_wavenumbers_cm⁻¹": "117 121 122 476 492 492 645 648 2508", "atoms_Å": "Ir 0.000 0.000 0.000; H 0.932 -0.874 -0.822; Cl 1.132 1.760 -0.389; Cl 0.355 -1.109 1.781; Cl -1.691 -0.457 -1.209"}}, {"species": "IrHCl3⁻", "spin": "singlet", "spins_relaxed": ["singlet", "triplet", "quintet"], "electronic_energies_of_other_low_spins_over_this_one_eV": {"triplet": {"ωB97M-V": 0.21, "PBE0-D3(BJ)": 0.17, "r²SCAN-D4": 0.15, "B2GP-PLYP-D3(BJ)": 0.29}}, "starts_relaxed": {"by the learned potential": 48, "by DFT": 21}, "in_ωB97X-D3(BJ)": {"parts": [{"part": "Ir", "count": 1, "Hirshfeld_charge_e": 0.11}, {"part": "H", "count": 1, "distances_Å": {"Ir–H": 1.523}, "Hirshfeld_charge_e": -0.02}, {"part": "Cl", "count": 2, "distances_Å": {"Ir–Cl": 2.322}, "Hirshfeld_charge_e": -0.4}, {"part": "Cl", "count": 1, "distances_Å": {"Ir–Cl": 2.238}, "Hirshfeld_charge_e": -0.28}], "angles_degrees": {"Cl–Ir–Cl": [96, 166], "Cl–Ir–H": [93, 96]}, "zero_point_energy_eV": 0.303, "harmonic_wavenumbers_cm⁻¹": "83 115 121 324 335 396 481 528 2496", "atoms_Å": "Ir 0.000 0.000 0.000; H -0.851 1.262 0.066; Cl -0.436 -0.314 -2.259; Cl 0.962 0.407 2.074; Cl -1.581 -1.398 0.745"}}], "notes_on_the_results": {"doubts": ["The quartet of IrCl3⁺ lies too close to its doublet to be sure of its spin.", "The quartet of IrCl3⁻ lies too close to its doublet to be sure of its spin.", "In ωB97M-V, IrHCl3⁺ at the neutral's structure is a mixture of spins (⟨S²⟩ is 0.23, against 0.00 for a pure singlet), and no energy is corrected for that."]}, "run_times": ["search over shapes, conformers and spins, with the learned potential OrbMol-v2 (5 atoms): 19 s on 4 vCPUs (AMD EPYC).", "ωB97X-D3(BJ) relaxations of a neutral species, with its vibrations, and its single points in four functionals and with spin–orbit coupling, and its ions at that structure, its Hartree–Fock orbitals and its dipole in small fields, in PySCF, 5 runs (1 to 5 atoms): 6 to 2,010 s each on 4 vCPUs (AMD EPYC).", "CCSD(T) in a quadruple-zeta basis, in PySCF, 12 runs (4 to 5 atoms): 176 to 1,752 s each on 16 vCPUs (AMD EPYC, Intel Xeon).", "search over the ions' shapes, conformers and spins, with the learned potential OrbMol-v2, 3 runs (4 to 5 atoms): 23 to 38 s each on 4 vCPUs (AMD EPYC).", "ωB97X-D3(BJ) relaxations of a cation, with its vibrations, and its single points in four functionals and with spin–orbit coupling, in PySCF, 5 runs (1 to 5 atoms): 4 to 1,553 s each on 4 vCPUs (AMD EPYC, Intel Xeon).", "ωB97X-D3(BJ) relaxations of an anion, with its vibrations, and its single points in four functionals and with spin–orbit coupling, in PySCF, 5 runs (1 to 5 atoms): 4 to 1,782 s each on 4 vCPUs (AMD EPYC, Intel Xeon).", "CCSD(T) in a quadruple-zeta basis, in PySCF, 6 runs (1 atoms): 4 to 10 s each on 4 vCPUs (AMD EPYC).", "CCSD(T) in a quadruple-zeta basis, in PySCF, 6 runs (4 atoms): 346 to 752 s each on 8 vCPUs (AMD EPYC, Intel Xeon).", "a repeat of two charges' ωB97M-V single points, for the orbital between them, in PySCF (5 atoms): 62 s on 4 vCPUs (AMD EPYC)."]}